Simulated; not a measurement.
{"formula": "La3Rh3Te4", "space_group": "I-43d", "property": "relaxed structure and formation energy", "method": {"name": "r²SCAN", "program": "dft", "known_error": "On compounds other than oxides and halides in our tests, it missed measured formation enthalpies by 0.06 eV per atom and volumes by 1.6% on average. Its competing phases and elements may have used any of our builds. Put on one zero, their energies agreed within 0.13 meV per atom in nine of ten, but about one magnetic run in fifty ended in another state."}, "notes": ["A learned potential took the relaxation's first steps, and DFT finished it. No distortion of lower symmetry was looked for, except any that an order of spins or orbitals brings, so the crystal may be unstable against one.", "The values with spin–orbit coupling rest on a further run, with no atom moved. All the others leave it out.", "The hull is built from a list of measured and predicted phases of these elements, in the same method. Most of those were relaxed by a learned potential and then loosely by DFT, which in a few left the potential's cell as it was.", "In our tests the cohesive energies of 22 transition metals missed by 0.4 eV per atom on average, and a compound carries its elements' errors in proportion.", "The states at the Fermi level are averaged over about 0.1 eV.", "The formation energy is relative to double hcp La, fcc Rh and trigonal Te.", "Our list of phases has no other structure of this formula, so none was compared."], "caution": "Some of these results are doubtful; see the notes after them.", "values": {"formation_energy_eV_per_atom": -1.283, "energy_above_hull_meV_per_atom": 54, "cohesive_energy_eV_per_atom": 5.0, "band_gap_eV": 0.0, "states_at_fermi_level_per_eV_per_atom": 1.41, "unenhanced_sommerfeld_coefficient_mJ_per_K2_per_mol_of_atoms": 3.31, "density_g_per_cm3": 8.29, "volume_Å3_per_atom": 24.76, "magnetic_order": "none", "kind_of_order_is_decided_in_this_method": false, "formation_energy_with_spin_orbit_eV_per_atom": -1.275, "band_gap_with_spin_orbit_eV": 0.0, "states_at_fermi_level_with_spin_orbit_per_eV_per_atom": 1.33, "dimensions_of_bonding": 3, "is_polar": false, "nearest_neighbours_Å": {"Rh–Te": 2.76, "La–Rh": 3.05}, "neighbours": {"La": "4 Rh at 3.05 Å and 8 Te (4 at 3.39 and 4 at 3.51 Å)", "Rh": "4 Te at 2.76 Å and 4 La at 3.05 Å", "Te": "3 Rh at 2.76 Å and 6 La (3 at 3.39 and 3 at 3.51 Å)"}, "lowest_mixture_of_other_formulas": [{"formula": "La6Rh3Te8", "space_group": "C2", "share_of_atoms": 0.85, "formation_energy_eV_per_atom": -1.572, "structure_is_from": "our own calculations"}, {"formula": "Rh", "share_of_atoms": 0.15}], "energy_above_that_mixture_meV_per_atom": 54}, "structure": {"cell": {"a": 9.968}, "sites": [["La", "12a", 0.375, 0, 0.25], ["Rh", "12b", 0.875, 0, 0.25], ["Te", "16c", 0.0781, 0.0781, 0.0781]], "relaxed_in": "r²SCAN", "before_relaxation": {"source": "a guess, made by putting other elements into another crystal's structure, and relaxing or resizing it with learned potentials", "space_group": "I-43d", "cell": {"a": 9.92}, "sites": [["La", "12a", 0.375, 0, 0.25], ["Rh", "12b", 0.875, 0, 0.25], ["Te", "16c", 0.077, 0.077, 0.077]]}}, "notes_on_the_results": {"notes": ["Through its 8 Te, La shares faces with 8 La and 4 Rh, edges with 4 La and 2 Rh, and corners with 8 La and 8 Rh. Through its 4 Te, Rh shares faces with 4 La, edges with 2 La, and corners with 8 La and 8 Rh (Rh–Te–Rh 115°).", "The relaxed crystal is itself among the listed phases, one built by analogy with a form of La₃Pd₃Te₄.", "The magnetic order is undecided, since the lowest states are too close to rank with confidence. One of them has a net moment of 1.7 μB per formula unit, and the values are for another.", "This is the lowest state found from nine collinear starts. With the full k-points, and relaxed only where that promised a gain, this state lies 0.3 meV per Rh below parallel spins."]}, "run_times": {"relaxation_and_ground_state": ["The learned potential PET-MAD, first guess at the structure, which DFT may not use (20 atoms): 9 s on 4 vCPUs (Intel Xeon).", "r²SCAN single point, 10 runs (20 atoms): from 24 s (4×4×4 k-mesh, light settings) to 1.9 min (4×4×4 k-mesh, spin-polarised, light settings) on 4 vCPUs (Intel Xeon), summing to 10 min.", "r²SCAN single point, 7 runs (spin-polarised): from 13 s (20 atoms, 4×4×4 k-mesh, light settings) to 70 s (40 atoms, 32 k-points, light settings) on 16 vCPUs, summing to 4.7 min.", "r²SCAN relaxation (20 atoms, 5×5×5 k-mesh, 4 steps): 23 s on 16 vCPUs (Intel Xeon).", "r²SCAN single point with band energies, 2 runs (20 atoms, 5×5×5 k-mesh, bands at 29 k-points): 27 to 31 s each on 16 vCPUs (Intel Xeon).", "r²SCAN single point with density of states (20 atoms, 32 k-points, 256-point k-mesh for the density of states): 45 s on 4 vCPUs (Intel Xeon).", "r²SCAN+SOC single point with density of states (20 atoms, 32 k-points, 256-point k-mesh for the density of states): 84 s on 16 vCPUs (Intel Xeon).", "Together these used 2.7 vCPU-hours."]}}